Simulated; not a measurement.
{"series": "A molecule breaks one of a surface atom's bonds (the etchant: H₂O; the proton's relay: none; the surface: Si(111), with one H on each top Si atom; the site: 1; the atom's end groups at first: F; the kind of bond: one to the solid; the earlier steps' gas: HF)", "what_changes": "the number of earlier steps on that atom", "about": "These values are gathered from the members' own records, and the series may have further members that aren't given here. A pair of members is compared in the methods that have both. The methods disagree on it if two put it in opposite orders, each by more than any stated margin, and it's otherwise too close to tell if one is within that margin. Signs are counted likewise. A percentage is null where the mean size is within the margin. Agreement between methods doesn't show that they're right.", "quantities": [{"quantity": "the barrier from the lowest earlier minimum on the surface to the saddle, in eV", "methods_and_checks": ["Plane-wave PAW DFT on slabs in the DFT code, with no zero-point terms. A learned potential proposed the structures, r²SCAN+rVV10 converged them, and any other method is a single point on those. Where 17 saddles from the same search were set against experiments, mostly for small molecules on silicon and metals, r²SCAN+rVV10's energy from the gas was off by 0.38 eV on average (70% of their mean size), and too low in 16. Against seven measured activation energies of eliminations from silanes, halodisilanes and germanes in the gas, r²SCAN+rVV10 with zero-point terms was off by 0.18 eV on average (8%), and missed our mark on the changes between like reactions (0.28 eV off, or about 100% of their mean size). On those molecules ωB97M-V (7%) and CCSD(T) (5%) met our marks. The highest step of one atom's removal didn't predict the measured activation energies of eight whole etches of Si and SiO₂, and missed our mark. Three of those, all by halogens or their atoms, had a stage for which no path to a stable product was found, and the other five were off by 0.8 eV on average (about 80%). RPBE has no dispersion term, so can put a state that dispersion binds, as it does a large adsorbed molecule, far too high. The methods' agreement is therefore also counted without it. A value “on a cluster” is a hybrid's on the slab, corrected to the named method on a cluster that is cut from it, and so isn't independent of that hybrid's."], "members": [{"member": "0, (*Si)₃SiF, bond to *Si (a back bond)", "r²SCAN+rVV10": 1.63, "CCSD(T) on a cluster": 1.93, "HSE06-D3(BJ)": 1.8, "rev-vdW-DF2": 1.65, "RPBE": 1.99, "ωB97M-V": 1.8}, {"member": "1, (*Si)₂SiF₂, bond to *Si (a back bond)", "r²SCAN+rVV10": 1.14, "CCSD(T) on a cluster": 1.44, "HSE06-D3(BJ)": 1.27, "rev-vdW-DF2": 1.17, "RPBE": 1.44, "ωB97M-V": 1.35}, {"member": "2, (*Si)SiF₃, bond to *Si (a back bond)", "note": "Its own record lists a doubt. Earlier steps left its group in a pit, and the value includes the relief of any strain there.", "r²SCAN+rVV10": 1.56, "CCSD(T) on a cluster": 1.81, "HSE06-D3(BJ)": 1.6, "rev-vdW-DF2": 1.57, "RPBE": 1.78, "ωB97M-V": 1.75}], "agreement": {"margin": 0.03, "all methods but CCSD(T) on a cluster and RPBE": {"on_each_member's_sign": {"agree": 3, "disagree": 0}, "on_each_pair's_order": {"agree": 3, "disagree": 0}}, "all methods": {"on_each_member's_sign": {"agree": 3, "disagree": 0}, "on_each_pair's_order": {"agree": 3, "disagree": 0}}, "HSE06-D3(BJ) against r²SCAN+rVV10": {"on_each_member's_sign": {"agree": 3, "disagree": 0}, "on_each_pair's_order": {"agree": 3, "disagree": 0}, "mean_difference": 0.113, "mean_absolute_difference_as_percent_of_the_mean_size": 7.9, "mean_absolute_difference_in_changes_between_members_as_percent_of_their_mean_size": 26.5}, "rev-vdW-DF2 against r²SCAN+rVV10": {"on_each_member's_sign": {"agree": 3, "disagree": 0}, "on_each_pair's_order": {"agree": 3, "disagree": 0}, "mean_difference": 0.02, "mean_absolute_difference_as_percent_of_the_mean_size": 1.4, "mean_absolute_difference_in_changes_between_members_as_percent_of_their_mean_size": 4.1}, "ωB97M-V against r²SCAN+rVV10": {"on_each_member's_sign": {"agree": 3, "disagree": 0}, "on_each_pair's_order": {"agree": 3, "disagree": 0}, "mean_difference": 0.19, "mean_absolute_difference_as_percent_of_the_mean_size": 13.2, "mean_absolute_difference_in_changes_between_members_as_percent_of_their_mean_size": 8.2}, "CCSD(T) on a cluster against r²SCAN+rVV10": {"on_each_member's_sign": {"agree": 3, "disagree": 0}, "on_each_pair's_order": {"agree": 3, "disagree": 0}, "mean_difference": 0.283, "mean_absolute_difference_as_percent_of_the_mean_size": 19.6, "mean_absolute_difference_in_changes_between_members_as_percent_of_their_mean_size": 10.2}, "RPBE against r²SCAN+rVV10": {"on_each_member's_sign": {"agree": 3, "disagree": 0}, "on_each_pair's_order": {"agree": 3, "disagree": 0}, "mean_difference": 0.293, "mean_absolute_difference_as_percent_of_the_mean_size": 20.3, "mean_absolute_difference_in_changes_between_members_as_percent_of_their_mean_size": 28.6}}}, {"quantity": "the largest rise on the whole way from the reactants to the products, any desorption included, in eV", "methods_and_checks": ["Plane-wave PAW DFT on slabs in the DFT code, with no zero-point terms. A learned potential proposed the structures, r²SCAN+rVV10 converged them, and any other method is a single point on those. Where 17 saddles from the same search were set against experiments, mostly for small molecules on silicon and metals, r²SCAN+rVV10's energy from the gas was off by 0.38 eV on average (70% of their mean size), and too low in 16. Against seven measured activation energies of eliminations from silanes, halodisilanes and germanes in the gas, r²SCAN+rVV10 with zero-point terms was off by 0.18 eV on average (8%), and missed our mark on the changes between like reactions (0.28 eV off, or about 100% of their mean size). On those molecules ωB97M-V (7%) and CCSD(T) (5%) met our marks. The highest step of one atom's removal didn't predict the measured activation energies of eight whole etches of Si and SiO₂, and missed our mark. Three of those, all by halogens or their atoms, had a stage for which no path to a stable product was found, and the other five were off by 0.8 eV on average (about 80%). RPBE has no dispersion term, so can put a state that dispersion binds, as it does a large adsorbed molecule, far too high. The methods' agreement is therefore also counted without it. A value “on a cluster” is a hybrid's on the slab, corrected to the named method on a cluster that is cut from it, and so isn't independent of that hybrid's."], "members": [{"member": "0, (*Si)₃SiF, bond to *Si (a back bond)", "r²SCAN+rVV10": 1.63, "CCSD(T) on a cluster": 1.93, "HSE06-D3(BJ)": 1.8, "rev-vdW-DF2": 1.65, "RPBE": 1.99, "ωB97M-V": 1.8}, {"member": "1, (*Si)₂SiF₂, bond to *Si (a back bond)", "r²SCAN+rVV10": 1.14, "CCSD(T) on a cluster": 1.44, "HSE06-D3(BJ)": 1.27, "rev-vdW-DF2": 1.17, "RPBE": 1.47, "ωB97M-V": 1.35}, {"member": "2, (*Si)SiF₃, bond to *Si (a back bond)", "note": "Its own record lists a doubt. Earlier steps left its group in a pit, and the value includes the relief of any strain there.", "r²SCAN+rVV10": 1.56, "CCSD(T) on a cluster": 1.81, "HSE06-D3(BJ)": 1.6, "rev-vdW-DF2": 1.57, "RPBE": 1.78, "ωB97M-V": 1.75}], "agreement": {"margin": 0.03, "all methods but CCSD(T) on a cluster and RPBE": {"on_each_member's_sign": {"agree": 3, "disagree": 0}, "on_each_pair's_order": {"agree": 3, "disagree": 0}}, "all methods": {"on_each_member's_sign": {"agree": 3, "disagree": 0}, "on_each_pair's_order": {"agree": 3, "disagree": 0}}, "HSE06-D3(BJ) against r²SCAN+rVV10": {"on_each_member's_sign": {"agree": 3, "disagree": 0}, "on_each_pair's_order": {"agree": 3, "disagree": 0}, "mean_difference": 0.113, "mean_absolute_difference_as_percent_of_the_mean_size": 7.9, "mean_absolute_difference_in_changes_between_members_as_percent_of_their_mean_size": 26.5}, "rev-vdW-DF2 against r²SCAN+rVV10": {"on_each_member's_sign": {"agree": 3, "disagree": 0}, "on_each_pair's_order": {"agree": 3, "disagree": 0}, "mean_difference": 0.02, "mean_absolute_difference_as_percent_of_the_mean_size": 1.4, "mean_absolute_difference_in_changes_between_members_as_percent_of_their_mean_size": 4.1}, "ωB97M-V against r²SCAN+rVV10": {"on_each_member's_sign": {"agree": 3, "disagree": 0}, "on_each_pair's_order": {"agree": 3, "disagree": 0}, "mean_difference": 0.19, "mean_absolute_difference_as_percent_of_the_mean_size": 13.2, "mean_absolute_difference_in_changes_between_members_as_percent_of_their_mean_size": 8.2}, "CCSD(T) on a cluster against r²SCAN+rVV10": {"on_each_member's_sign": {"agree": 3, "disagree": 0}, "on_each_pair's_order": {"agree": 3, "disagree": 0}, "mean_difference": 0.283, "mean_absolute_difference_as_percent_of_the_mean_size": 19.6, "mean_absolute_difference_in_changes_between_members_as_percent_of_their_mean_size": 10.2}, "RPBE against r²SCAN+rVV10": {"on_each_member's_sign": {"agree": 3, "disagree": 0}, "on_each_pair's_order": {"agree": 3, "disagree": 0}, "mean_difference": 0.303, "mean_absolute_difference_as_percent_of_the_mean_size": 21.0, "mean_absolute_difference_in_changes_between_members_as_percent_of_their_mean_size": 28.6}}}, {"quantity": "the saddle's energy from the gas, in eV", "methods_and_checks": ["Plane-wave PAW DFT on slabs in the DFT code, with no zero-point terms. A learned potential proposed the structures, r²SCAN+rVV10 converged them, and any other method is a single point on those. Where 17 saddles from the same search were set against experiments, mostly for small molecules on silicon and metals, r²SCAN+rVV10's energy from the gas was off by 0.38 eV on average (70% of their mean size), and too low in 16. Against seven measured activation energies of eliminations from silanes, halodisilanes and germanes in the gas, r²SCAN+rVV10 with zero-point terms was off by 0.18 eV on average (8%), and missed our mark on the changes between like reactions (0.28 eV off, or about 100% of their mean size). On those molecules ωB97M-V (7%) and CCSD(T) (5%) met our marks. The highest step of one atom's removal didn't predict the measured activation energies of eight whole etches of Si and SiO₂, and missed our mark. Three of those, all by halogens or their atoms, had a stage for which no path to a stable product was found, and the other five were off by 0.8 eV on average (about 80%). RPBE has no dispersion term, so can put a state that dispersion binds, as it does a large adsorbed molecule, far too high. The methods' agreement is therefore also counted without it. A value “on a cluster” is a hybrid's on the slab, corrected to the named method on a cluster that is cut from it, and so isn't independent of that hybrid's."], "members": [{"member": "0, (*Si)₃SiF, bond to *Si (a back bond)", "r²SCAN+rVV10": 1.43, "CCSD(T) on a cluster": 1.73, "HSE06-D3(BJ)": 1.59, "rev-vdW-DF2": 1.46, "RPBE": 1.99, "ωB97M-V": 1.59}, {"member": "1, (*Si)₂SiF₂, bond to *Si (a back bond)", "r²SCAN+rVV10": 0.91, "CCSD(T) on a cluster": 1.24, "HSE06-D3(BJ)": 1.07, "rev-vdW-DF2": 0.97, "RPBE": 1.47, "ωB97M-V": 1.13}, {"member": "2, (*Si)SiF₃, bond to *Si (a back bond)", "note": "Its own record lists a doubt. Earlier steps left its group in a pit, and the value includes the relief of any strain there.", "r²SCAN+rVV10": 1.34, "CCSD(T) on a cluster": 1.6, "HSE06-D3(BJ)": 1.41, "rev-vdW-DF2": 1.37, "RPBE": 1.8, "ωB97M-V": 1.53}], "agreement": {"margin": 0.03, "all methods but CCSD(T) on a cluster and RPBE": {"on_each_member's_sign": {"agree": 3, "disagree": 0}, "on_each_pair's_order": {"agree": 3, "disagree": 0}}, "all methods": {"on_each_member's_sign": {"agree": 3, "disagree": 0}, "on_each_pair's_order": {"agree": 3, "disagree": 0}}, "HSE06-D3(BJ) against r²SCAN+rVV10": {"on_each_member's_sign": {"agree": 3, "disagree": 0}, "on_each_pair's_order": {"agree": 3, "disagree": 0}, "mean_difference": 0.13, "mean_absolute_difference_as_percent_of_the_mean_size": 10.6, "mean_absolute_difference_in_changes_between_members_as_percent_of_their_mean_size": 17.3}, "rev-vdW-DF2 against r²SCAN+rVV10": {"on_each_member's_sign": {"agree": 3, "disagree": 0}, "on_each_pair's_order": {"agree": 3, "disagree": 0}, "mean_difference": 0.04, "mean_absolute_difference_as_percent_of_the_mean_size": 3.3, "mean_absolute_difference_in_changes_between_members_as_percent_of_their_mean_size": 5.8}, "ωB97M-V against r²SCAN+rVV10": {"on_each_member's_sign": {"agree": 3, "disagree": 0}, "on_each_pair's_order": {"agree": 3, "disagree": 0}, "mean_difference": 0.19, "mean_absolute_difference_as_percent_of_the_mean_size": 15.5, "mean_absolute_difference_in_changes_between_members_as_percent_of_their_mean_size": 11.5}, "CCSD(T) on a cluster against r²SCAN+rVV10": {"on_each_member's_sign": {"agree": 3, "disagree": 0}, "on_each_pair's_order": {"agree": 3, "disagree": 0}, "mean_difference": 0.297, "mean_absolute_difference_as_percent_of_the_mean_size": 24.2, "mean_absolute_difference_in_changes_between_members_as_percent_of_their_mean_size": 13.5}, "RPBE against r²SCAN+rVV10": {"on_each_member's_sign": {"agree": 3, "disagree": 0}, "on_each_pair's_order": {"agree": 3, "disagree": 0}, "mean_difference": 0.527, "mean_absolute_difference_as_percent_of_the_mean_size": 42.9, "mean_absolute_difference_in_changes_between_members_as_percent_of_their_mean_size": 19.2}}}, {"quantity": "the adsorption energy, in eV", "methods_and_checks": ["Plane-wave PAW DFT on slabs in the DFT code, with no zero-point terms. A learned potential proposed the structures, r²SCAN+rVV10 converged them, and any other method is a single point on those. Where 17 saddles from the same search were set against experiments, mostly for small molecules on silicon and metals, r²SCAN+rVV10's energy from the gas was off by 0.38 eV on average (70% of their mean size), and too low in 16. Against seven measured activation energies of eliminations from silanes, halodisilanes and germanes in the gas, r²SCAN+rVV10 with zero-point terms was off by 0.18 eV on average (8%), and missed our mark on the changes between like reactions (0.28 eV off, or about 100% of their mean size). On those molecules ωB97M-V (7%) and CCSD(T) (5%) met our marks. The highest step of one atom's removal didn't predict the measured activation energies of eight whole etches of Si and SiO₂, and missed our mark. Three of those, all by halogens or their atoms, had a stage for which no path to a stable product was found, and the other five were off by 0.8 eV on average (about 80%). RPBE has no dispersion term, so can put a state that dispersion binds, as it does a large adsorbed molecule, far too high. The methods' agreement is therefore also counted without it. A value “on a cluster” is a hybrid's on the slab, corrected to the named method on a cluster that is cut from it, and so isn't independent of that hybrid's."], "members": [{"member": "0, (*Si)₃SiF, bond to *Si (a back bond)", "r²SCAN+rVV10": -0.21, "CCSD(T) on a cluster": -0.2, "HSE06-D3(BJ)": -0.21, "rev-vdW-DF2": -0.19, "RPBE": -0.01, "ωB97M-V": -0.21}, {"member": "1, (*Si)₂SiF₂, bond to *Si (a back bond)", "r²SCAN+rVV10": -0.23, "CCSD(T) on a cluster": -0.2, "HSE06-D3(BJ)": -0.2, "rev-vdW-DF2": -0.19, "RPBE": 0.03, "ωB97M-V": -0.22}, {"member": "2, (*Si)SiF₃, bond to *Si (a back bond)", "note": "Its own record lists a doubt. Earlier steps left its group in a pit, and the value includes the relief of any strain there.", "r²SCAN+rVV10": -0.22, "CCSD(T) on a cluster": -0.21, "HSE06-D3(BJ)": -0.19, "rev-vdW-DF2": -0.19, "RPBE": 0.02, "ωB97M-V": -0.22}], "agreement": {"margin": 0.03, "all methods but CCSD(T) on a cluster and RPBE": {"on_each_member's_sign": {"agree": 3, "disagree": 0}, "on_each_pair's_order": {"agree": 0, "disagree": 0, "too_close_to_tell": 3}}, "all methods": {"on_each_member's_sign": {"agree": 0, "disagree": 0, "too_close_to_tell": 3}, "on_each_pair's_order": {"agree": 0, "disagree": 0, "too_close_to_tell": 3}}, "HSE06-D3(BJ) against r²SCAN+rVV10": {"on_each_member's_sign": {"agree": 3, "disagree": 0}, "on_each_pair's_order": {"agree": 0, "disagree": 0, "too_close_to_tell": 3}, "mean_difference": 0.02, "mean_absolute_difference_as_percent_of_the_mean_size": 9.1, "mean_absolute_difference_in_changes_between_members_as_percent_of_their_mean_size": null}, "rev-vdW-DF2 against r²SCAN+rVV10": {"on_each_member's_sign": {"agree": 3, "disagree": 0}, "on_each_pair's_order": {"agree": 0, "disagree": 0, "too_close_to_tell": 3}, "mean_difference": 0.03, "mean_absolute_difference_as_percent_of_the_mean_size": 13.6, "mean_absolute_difference_in_changes_between_members_as_percent_of_their_mean_size": null}, "ωB97M-V against r²SCAN+rVV10": {"on_each_member's_sign": {"agree": 3, "disagree": 0}, "on_each_pair's_order": {"agree": 0, "disagree": 0, "too_close_to_tell": 3}, "mean_difference": 0.00333, "mean_absolute_difference_as_percent_of_the_mean_size": 1.5, "mean_absolute_difference_in_changes_between_members_as_percent_of_their_mean_size": null}, "CCSD(T) on a cluster against r²SCAN+rVV10": {"on_each_member's_sign": {"agree": 3, "disagree": 0}, "on_each_pair's_order": {"agree": 0, "disagree": 0, "too_close_to_tell": 3}, "mean_difference": 0.0167, "mean_absolute_difference_as_percent_of_the_mean_size": 7.6, "mean_absolute_difference_in_changes_between_members_as_percent_of_their_mean_size": null}, "RPBE against r²SCAN+rVV10": {"on_each_member's_sign": {"agree": 0, "disagree": 0, "too_close_to_tell": 3}, "on_each_pair's_order": {"agree": 0, "disagree": 0, "too_close_to_tell": 3}, "mean_difference": 0.233, "mean_absolute_difference_as_percent_of_the_mean_size": 106.1, "mean_absolute_difference_in_changes_between_members_as_percent_of_their_mean_size": null}}}, {"quantity": "the reaction energy, in eV", "methods_and_checks": ["Plane-wave PAW DFT on slabs in the DFT code, with no zero-point terms. A learned potential proposed the structures, r²SCAN+rVV10 converged them, and any other method is a single point on those. Where 17 saddles from the same search were set against experiments, mostly for small molecules on silicon and metals, r²SCAN+rVV10's energy from the gas was off by 0.38 eV on average (70% of their mean size), and too low in 16. Against seven measured activation energies of eliminations from silanes, halodisilanes and germanes in the gas, r²SCAN+rVV10 with zero-point terms was off by 0.18 eV on average (8%), and missed our mark on the changes between like reactions (0.28 eV off, or about 100% of their mean size). On those molecules ωB97M-V (7%) and CCSD(T) (5%) met our marks. The highest step of one atom's removal didn't predict the measured activation energies of eight whole etches of Si and SiO₂, and missed our mark. Three of those, all by halogens or their atoms, had a stage for which no path to a stable product was found, and the other five were off by 0.8 eV on average (about 80%). RPBE has no dispersion term, so can put a state that dispersion binds, as it does a large adsorbed molecule, far too high. The methods' agreement is therefore also counted without it. A value “on a cluster” is a hybrid's on the slab, corrected to the named method on a cluster that is cut from it, and so isn't independent of that hybrid's."], "members": [{"member": "0, (*Si)₃SiF, bond to *Si (a back bond)", "r²SCAN+rVV10": -0.26, "CCSD(T) on a cluster": -0.2, "HSE06-D3(BJ)": -0.09, "rev-vdW-DF2": -0.16, "RPBE": 0.4, "ωB97M-V": -0.31}, {"member": "1, (*Si)₂SiF₂, bond to *Si (a back bond)", "r²SCAN+rVV10": -0.79, "CCSD(T) on a cluster": -0.82, "HSE06-D3(BJ)": -0.63, "rev-vdW-DF2": -0.64, "RPBE": -0.21, "ωB97M-V": -0.87}, {"member": "2, (*Si)SiF₃, bond to *Si (a back bond)", "note": "Its own record lists a doubt. Earlier steps left its group in a pit, and the value includes the relief of any strain there.", "r²SCAN+rVV10": -1.36, "CCSD(T) on a cluster": -1.41, "HSE06-D3(BJ)": -1.22, "rev-vdW-DF2": -1.25, "RPBE": -1.63, "ωB97M-V": -1.36}], "agreement": {"margin": 0.03, "all methods but CCSD(T) on a cluster and RPBE": {"on_each_member's_sign": {"agree": 3, "disagree": 0}, "on_each_pair's_order": {"agree": 3, "disagree": 0}}, "all methods": {"on_each_member's_sign": {"agree": 2, "disagree": 1}, "on_each_pair's_order": {"agree": 3, "disagree": 0}}, "HSE06-D3(BJ) against r²SCAN+rVV10": {"on_each_member's_sign": {"agree": 3, "disagree": 0}, "on_each_pair's_order": {"agree": 3, "disagree": 0}, "mean_difference": 0.157, "mean_absolute_difference_as_percent_of_the_mean_size": 19.5, "mean_absolute_difference_in_changes_between_members_as_percent_of_their_mean_size": 2.7}, "rev-vdW-DF2 against r²SCAN+rVV10": {"on_each_member's_sign": {"agree": 3, "disagree": 0}, "on_each_pair's_order": {"agree": 3, "disagree": 0}, "mean_difference": 0.12, "mean_absolute_difference_as_percent_of_the_mean_size": 14.9, "mean_absolute_difference_in_changes_between_members_as_percent_of_their_mean_size": 4.5}, "ωB97M-V against r²SCAN+rVV10": {"on_each_member's_sign": {"agree": 3, "disagree": 0}, "on_each_pair's_order": {"agree": 3, "disagree": 0}, "mean_difference": -0.0433, "mean_absolute_difference_as_percent_of_the_mean_size": 5.4, "mean_absolute_difference_in_changes_between_members_as_percent_of_their_mean_size": 7.3}, "CCSD(T) on a cluster against r²SCAN+rVV10": {"on_each_member's_sign": {"agree": 3, "disagree": 0}, "on_each_pair's_order": {"agree": 3, "disagree": 0}, "mean_difference": -0.00667, "mean_absolute_difference_as_percent_of_the_mean_size": 5.8, "mean_absolute_difference_in_changes_between_members_as_percent_of_their_mean_size": 10.0}, "RPBE against r²SCAN+rVV10": {"on_each_member's_sign": {"agree": 2, "disagree": 1}, "on_each_pair's_order": {"agree": 3, "disagree": 0}, "mean_difference": 0.323, "mean_absolute_difference_as_percent_of_the_mean_size": 62.7, "mean_absolute_difference_in_changes_between_members_as_percent_of_their_mean_size": 84.5}}}]}